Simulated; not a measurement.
{"formula": "YNiZn4", "space_group": "Pmma", "property": "optical response and colour of a metal", "method": {"name": "r²SCAN", "program": "dft", "known_error": "In our tests on 21 metals, its reflectance near 633 nm missed the measured one by 4 percentage points in the median, but by 19 to 28 in copper, TiN and AuAl₂, and in an earlier test by 38 in VN."}, "notes": ["The spectrum is that of independent particles, without local fields or spin–orbit coupling. The free electrons' damping isn't calculated, but taken as 0.1 eV. The transitions between bands are smeared by 0.1 eV, and their lifetimes, which would smooth peaks and dips, are left out.", "A reflectance is a flat surface's at normal incidence, and the colour is that of its mirror reflection in daylight. They and ε are means over polarisations. The film is free-standing and has that mean ε, and the sunlight is AM1.5G. The sphere is far smaller than the wavelength, and a value for a range is a mean over photon energy. The dip is the lowest clear local minimum from 390 to 750 nm, and its place is only rough.", "The lowest plasmon is taken as the first energy at which ε₁ rises through zero with an ε₂ under 2, or under 5 if that zero is sharp. The strongest peak of energy loss can lie far higher. Over 8 eV ε₁ often grazes zero, so the plasmon can be many eV wide, and another zero could have counted. Its energy hasn't been tested against measurement."], "caution": "The crystal's structure or ground state is in some doubt; see the notes after the results.", "values": {"unscreened_plasma_energy_of_free_electrons_eV": 4.18, "least_unscreened_plasma_energy_over_polarisations_eV": 2.8, "polarisation_of_plasmon_and_onset": "along b", "lowest_plasmon_eV": 13.47, "interband_onset_eV": null, "reflectance_percent": {"450 nm": 55, "550 nm": 52, "633 nm": 55, "650 nm": 56}, "permittivity_at_633_nm": {"ε1": -3.0, "ε2": 16}, "dip_in_reflectance": {"wavelength_nm": 580, "reflectance_percent": 51}, "interband_ε2": {"0.5 eV": 96, "0.75 eV": 55, "1 eV": 39, "1.25 eV": 26, "1.5 eV": 18, "2 eV": 16, "3 eV": 14, "5 eV": 7.5}, "plasmonic_quality_−ε1/ε2_at_633_nm": 0.18, "colour_CIELAB": {"L*": 78, "a*": 1, "b*": -2, "C*": 3}, "sunlight_absorbed_by_an_opaque_piece_percent": 37, "daylight_through_a_10_nm_film_percent": 26, "width_of_hyperbolic_range_eV": 0.0, "absorption_of_a_small_sphere_in_water_um2_per_um3": {"400 to 700 nm": 16, "700 to 1350 nm": 5.6}, "mean_interband_ε2_from_800_to_2500_nm": 41}, "structure": {"cell": {"a": 7.178, "b": 4.036, "c": 6.697}, "sites": [["Y", "2e", 0.25, 0, 0.3864], ["Ni", "2e", 0.25, 0, 0.7849], ["Zn", "2a", 0, 0, 0], ["Zn", "2f", 0.25, 0.5, 0.0379], ["Zn", "4j", 0.0635, 0.5, 0.6924]], "relaxed_in": "r²SCAN", "starting_structure": "a calculated one from the Alexandria database"}, "ground_state": {"method": "r²SCAN", "program": "dft", "energy_above_hull_meV_per_atom": 47, "magnetic_order": "none"}, "notes_on_the_results": {"notes": ["The free electrons' plasma energy is 4.18 eV (3.8 along a, 5.5 along b and 2.8 along c). The plasmon is given for light polarised along b, where the crystal conducts best. That polarisation's ε₁ first rises through zero at 3.56 eV, but with an ε₂ of 7.8 that is too damped to count as a plasmon. The lowest zero that is sharp, or has little loss, is the plasmon at 13.47 eV.", "For light polarised along b, the ε₂ of the transitions between bands is already over 1 at 0.3 eV, the lowest energy that is looked at, so no onset is given. A clear window, in which it stays under 1 just above the plasmon, is looked for only where the plasmon lies under 5 eV.", "At 633 nm, depending on the polarisation, it reflects 54% along a, 53% along b and 57% along c, a contrast of 3 points by the unrounded values.", "The absorption of a small sphere of it in water has no strong, clear peak between 0.5 and 5 eV, but rises to 71 μm² per μm³ by 5 eV. The sphere's plasmon needs ε₁ near −3.5 and a small ε₂.", "From 3.56 eV to 4.00 eV, ε₁ is negative for one polarisation and positive for another, and that is the widest of several such stretches. But to count as hyperbolic it has to be larger in size than ε₂ in both, and no such range is 0.05 eV wide. Within that stretch it comes nearest at 3.80 eV, where ε is −2.6 + 8.3i along a, 2.1 + 10i along b and −4.9 + 10i along c.", "The remaining notes are on the crystal's structure and ground state.", "Another structure of this formula, one built by analogy with a form of CeNiZn₄, in space group P-6m2, lies 41 meV per atom below the crystal."]}, "run_times": {"this_property": ["r²SCAN single point with independent-particle optics (12 atoms, 320 k-points, 160-point k-mesh for the optics, 159 bands, k·p interpolation between the k-points): 2.1 min on 4 vCPUs (Intel Xeon)."]}}